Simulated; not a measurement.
{"formula": "Sr4FeIrO8", "space_group": "Cmmm", "property": "Mössbauer parameters", "of": {"nucleus": "193Ir"}, "method": {"name": "r²SCAN", "program": "dft", "known_error": "In our tests its isomer shifts missed 7 measured ones by 0.12 mm/s on average, of a range of 2.5, but none was in an alloy."}, "notes": ["The parameters are for atoms at rest. They are calculated with harder PAW data than usual. Velocities are for the γ ray of 73 keV. They are calculated without the U, on the structure and in the magnetic order that r²SCAN+U gave.", "The hyperfine field rests on the calculated magnetic order, leaves out its orbital and dipolar parts, which can be as large, and isn't given as a value. It has hardly been tested at this nucleus, and may be several times off.", "The isomer shift is against Ir metal, from the density at the nucleus by a straight line that is fitted to the measured shifts of 7 sites. So few sites make the known error itself unsure, and five of them are complex ions, which we calculated in salts of our own choice. We have compared this nucleus's splitting with measurement in only one oxide, where they agreed.", "Spin–orbit coupling is left out, which can move the gradients at and beside Ir. In our tests it moved some heavy elements' by next to nothing, and Bi's in Bi₂Se₃ by over half.", "The remaining notes are on the crystal's structure and ground state.", "r²SCAN+U can choose the wrong magnetic order, or give one to a crystal that really has none."], "caution": "Some of these results are doubtful; see the notes after them.", "values": {"sites": {"Ir": {"isomer_shift_mm_per_s": -0.04, "quadrupole_splitting_mm_per_s": null, "contact_hyperfine_field_T": null}}}, "structure": {"cell": {"a": 5.547, "b": 12.523, "c": 5.576}, "sites": [["Sr", "4i", 0, 0.355, 0], ["Sr", "4j", 0, 0.1431, 0.5], ["Fe", "2a", 0, 0, 0], ["Ir", "2c", 0.5, 0, 0.5], ["O", "4i", 0, 0.1613, 0], ["O", "4j", 0, 0.3407, 0.5], ["O", "8o", 0.2529, 0, 0.2529]], "relaxed_in": "r²SCAN+U (U = 2.5 eV on Fe)", "starting_structure": "a calculated one, made by putting other elements into a structure from the Materials Project or the Crystallography Open Database and relaxing it with the learned potential PET-OMat"}, "ground_state": {"method": "r²SCAN+U", "program": "dft", "energy_above_hull_meV_per_atom": 0, "magnetic_order": "ferromagnetic", "kind_of_order_is_decided_in_this_method": false}, "notes_on_the_results": {"notes": ["At Ir the quadrupole splitting comes out as 3.03 mm/s in size. That isn't given as a value, since a coarser mesh of k-points changes it by 4.45 mm/s.", "At Ir the calculation gives a contact hyperfine field of −26.7 T, counted as positive along the crystal's net spin moment.", "The remaining notes are on the crystal's structure and ground state.", "The magnetic order is undecided, since the lowest states are too close to rank with confidence.", "The electrons with a U may settle in several states, and this is the lowest that a search found in this cell.", "The ground state's Fermi level lies about 0.6 eV below a gap of about 1.0 eV, with 2 holes between them for every 14 atoms.", "The crystal comes out as a metal with its U, which suits insulators: a U favours moments, and an order of charges or orbitals that would open a gap can be missed.", "The ground state leaves out spin–orbit coupling, which is strong on Ir, and can change or remove the moments, and with them the order and any gap.", "A further run with spin–orbit coupling ended with markedly other moments than the ground state's, which may or may not be the coupling's doing."]}, "run_times": {"this_property": ["r²SCAN single point (14 atoms, 48 k-points, spin-polarised): 37 s on 4 vCPUs (AMD EPYC).", "r²SCAN single point (14 atoms, 480 k-points, spin-polarised): 59 s on 16 vCPUs (AMD EPYC).", "r²SCAN single point with electric field gradients, 2 runs (14 atoms, spin-polarised, 800 eV cutoff): 98 s (480 k-points) and 4.7 min (972 k-points) on 16 vCPUs (AMD EPYC).", "Together these used 2.0 vCPU-hours."]}}